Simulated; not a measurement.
{"title": "On α-PdCl₂(110), one Pd atom takes 2 PEt₃", "sort": "ligand addition", "process": "A model of a step in thermal atomic layer etching. Materials and reagents are varied systematically, so this pair needn't be a known or workable etch.", "surface": "α-PdCl₂(110). The reacting atom is one of the top Pd atoms, chosen for its low coordination. It starts with 4 Cl as neighbours, of which no Cl is terminal.", "notation": "Each energy is that of its equation's right side less the left, so it's negative where energy is released. What isn't in square brackets is a gas. PEt₃ is triethylphosphine.", "series": [{"series": "On chlorides, heavier halides and chlorinated surfaces, a metal atom takes 2 PEt₃", "what_changes": "the surface", "here": "α-PdCl₂(110)"}, {"series": "On α-PdCl₂(110), one Pd atom takes 2 of a neutral base", "what_changes": "the ligand", "here": "PEt₃"}, {"series": "On α-PdCl₂(110), one Pd atom takes one PEt₃ after another", "what_changes": "their number", "here": 2}], "method": {"slab": "The slab was cut from the crystal, at r²SCAN+rVV10's lattice, as a stoichiometric and nonpolar one whose ending the learned potential PET-MAD chose. Both its sides were relaxed in r²SCAN+rVV10 before its lowest atoms were held. For this record DFT relaxed all but the 20 held atoms of the slab's 72 (Pd₂₄Cl₄₈), in a periodic cell of 13.30 by 13.30 Å at 61° (1.55 nm²) that is 30 Å high.", "dft": "Plane-wave PAW DFT in our DFT code, with a cutoff of 570 eV (around which the plane waves fade out), a 2×2 mesh of k-points shifted from Γ by 0.5 and 0.5 of a step, Gaussian smearing of 0.02 eV and a dipole correction. Each gas is one molecule in a box, at the same cutoff. Structures were converged on r²SCAN+rVV10's own forces, to 0.03 eV/Å unless a doubt says otherwise, by our optimiser, in which a learned potential only chooses the next point. Each energy is then a single point with a search for lower electronic states, magnetic ones included. The values in HSE06-D3(BJ), rev-vdW-DF2 and RPBE are such single points on r²SCAN+rVV10's structures, and not those methods' own minima or saddles. RPBE has no dispersion term, so can put a state that dispersion binds, as it does a large adsorbed molecule, far too high. The values on a finer k-mesh are single points on the same structures.", "search": "Each changed surface was searched with the potential PET-MAD-S 1.6, learned from r²SCAN without spin, with D3(BJ) added, in 192 to 624 relaxations from random starts, short hot dynamics, ligands placed anew and hops of anions. Only forms in which every ligand is whole and bonded to the reacting atom, and no other metal atom has moved by over 1.6 Å, were counted. Those counts include a deeper search, from new starts and with more moves of anions, for the surface with 2 PEt₃ on its Pd atom and the surface without its Pd atom and 2 Cl. The vacancy was also searched without the limit on moves. Molecules' shapes and spins were searched with the learned potential OrbMol-v2. DFT relaxed the lowest one or few of each, and its own lowest is given. A lower form may exist.", "crystal": "The bulk crystal is PdCl₂ in the space group Pnnm, relaxed in r²SCAN+rVV10, with a 6×2×6 mesh of k-points."}, "known_errors": ["This sort of step hasn't been checked against measurements on surfaces.", "A search with twice the effort and another seed led DFT to a form of one of the changed surfaces over 0.1 eV lower in 11 of 46 repeated cases (by up to 1.33 eV). Those repeats were made without any deeper search. On halides, slabs with 1.5 to 2.1 times the atoms changed 12 cases' energies by 0.076 eV on average (2.1% of their mean size), and by at most 0.22. VASP, on the same structures and where it found the same total moments, changed 26 cases' energies by 0.035 eV on average (1.3% of their mean size), and by at most 0.18. A finer k-mesh changed 24 cases' energies by 0.007 eV on average (0.2% of their mean size), and by at most 0.08.", "With two or more ligands on the atom, one search alone can miss a far lower form. ", "Molecules and crystals passed our check of the changes between like cases, against measured or tabulated enthalpies, which include the vibrations that these energies lack. r²SCAN+rVV10's mean errors, with their shares of the enthalpies' mean size, were 0.17 eV (5%) for 19 sublimations of halides, 0.10 eV (9%) for 13 gaseous dimers and adducts, 0.31 eV (33%) for 9 gas reactions that each exchange two to four F for Cl (half of it from InF₃ alone) and 0.33 eV (35%) for 4 reactions that form gaseous acetylacetonates. In the first two groups its values mostly lie above the enthalpies. On r²SCAN+rVV10's structures the four shares were 4, 8, 50 and 52% in HSE06-D3(BJ); 11, 10, 39 and 46% in rev-vdW-DF2; 43, 42, 41 and 53% in RPBE; 4, 5, 35 and 24% in ωB97M-V.", "Energies are electronic ones, extrapolated to no smearing, with no zero-point, thermal or entropy terms and no spin–orbit coupling. They hold for this slab and coverage, and the slab's size wasn't varied for this case.", "These are differences between minima. No barrier was calculated, nor any decomposition of the ligands, and each gas is the one written molecule, though some would condense or form larger ones."], "values": [{"quantity": "energy to take up the last ligand", "definition": "[the surface with 1 PEt₃ on its Pd atom] + PEt₃ → [the surface with 2 PEt₃ on its Pd atom]", "eV": {"r²SCAN+rVV10": -1.94, "HSE06-D3(BJ)": -1.94, "rev-vdW-DF2": -1.8, "RPBE": -0.3, "r²SCAN+rVV10 on a finer k-mesh": -1.94}, "agreement": "The 3 methods with dispersion agree on the sign, and span 0.14 eV, or 7% of r²SCAN+rVV10's value. RPBE, without dispersion, has the same sign as r²SCAN+rVV10."}, {"quantity": "energy for the atom to leave with its ligands", "definition": "[the surface with 2 PEt₃ on its Pd atom] → [the surface without its Pd atom and 2 Cl] + PdCl₂(PEt₃)₂", "eV": {"r²SCAN+rVV10": 3.5, "HSE06-D3(BJ)": 3.83, "rev-vdW-DF2": 2.95, "RPBE": -0.39, "r²SCAN+rVV10 on a finer k-mesh": 3.5}, "agreement": "The 3 methods with dispersion agree on the sign, and span 0.88 eV, or 25% of r²SCAN+rVV10's value. RPBE, without dispersion, has the opposite sign to r²SCAN+rVV10."}, {"quantity": "energy for the atom to leave as its plain halide", "definition": "[the starting surface] → [the surface without its Pd atom and 2 Cl] + PdCl₂", "eV": {"r²SCAN+rVV10": 5.25, "HSE06-D3(BJ)": 5.58, "rev-vdW-DF2": 4.62, "RPBE": 2.37, "r²SCAN+rVV10 on a finer k-mesh": 5.25}, "agreement": "The 3 methods with dispersion agree on the sign, and span 0.96 eV, or 18% of r²SCAN+rVV10's value. RPBE, without dispersion, has the same sign as r²SCAN+rVV10."}, {"quantity": "energy of the whole removal from this site", "definition": "[the starting surface] + 2 PEt₃ → [the surface without its Pd atom and 2 Cl] + PdCl₂(PEt₃)₂", "eV": {"r²SCAN+rVV10": -0.12, "HSE06-D3(BJ)": 0.23, "rev-vdW-DF2": -0.39, "RPBE": -1.42, "r²SCAN+rVV10 on a finer k-mesh": -0.12}, "agreement": "The 3 methods with dispersion disagree on the sign, and span 0.62 eV, at least twice the size of r²SCAN+rVV10's value. RPBE, without dispersion, has the same sign as r²SCAN+rVV10."}, {"quantity": "energy of the vacancy's healing", "definition": "[the surface without its Pd atom and 2 Cl] → [the surface without its Pd atom and 2 Cl, with its other metal atoms free to change sites]", "eV": {"r²SCAN+rVV10": -1.26, "HSE06-D3(BJ)": -1.17, "rev-vdW-DF2": -1.23, "RPBE": -1.37, "r²SCAN+rVV10 on a finer k-mesh": -1.26}, "agreement": "The 3 methods with dispersion agree on the sign, and span 0.09 eV, or 7% of r²SCAN+rVV10's value. RPBE, without dispersion, has the same sign as r²SCAN+rVV10."}, {"quantity": "energy of the whole removal from the bulk crystal", "definition": "[one Pd atom's share of the bulk crystal] + 2 PEt₃ → PdCl₂(PEt₃)₂", "eV": {"r²SCAN+rVV10": -2.42, "HSE06-D3(BJ)": -2.32, "rev-vdW-DF2": -2.32, "RPBE": -2.32}, "agreement": "The 3 methods with dispersion agree on the sign, and span 0.10 eV, or 4% of r²SCAN+rVV10's value. RPBE, without dispersion, has the same sign as r²SCAN+rVV10."}], "notes": ["For PdCl₂, a form whose total moment is 2 μB smaller lies only 0.21 eV higher in r²SCAN+rVV10. The other methods didn't calculate it.", "The energies of leaving and removal are to the vacancy at the atom's own site. Adding the energy of healing gives them once its neighbours have moved."], "states": {"about": "All of these are r²SCAN+rVV10's, unless a key names another method. An atom's number is its place in the cell, and a bonded neighbour is any atom within about 1.3 times the sum of the covalent radii. Atoms' moments are Hirshfeld's. A slab's gap and edges are those of the whole thin slab at its k-points, surface states and underside included, so they aren't the material's own. Those points omit Γ, so they can overstate even the slab's gap, and serve only to compare states. Where a molecule has no bound empty level, its LUMO is a state of its box. The dipole is the whole cell's, and is positive where its positive end is on top. Numbers differ from state to state. Positions are those of the reacting atom, its ligands and their bonded neighbours, or of the atoms around a vacancy, with the vacuum along +z.", "each": [{"state": "the starting surface", "formula": "Pd₂₄Cl₄₈", "bonded_neighbours_Å": {"Pd15": "Cl58 2.31, Cl59 2.31, Cl60 2.31, Cl69 2.31"}, "bonds_that_tie_it_to_the_surface_Å": {"Pd15": [2.31, 2.31, 2.31, 2.31]}, "bader_charges_e": {"Pd15": 0.69}, "gap_eV": {"r²SCAN+rVV10": 1.17, "HSE06-D3(BJ)": 2.55}, "band_edges_from_the_vacuum_eV": {"r²SCAN+rVV10": {"highest_filled": -6.67, "lowest_empty": -5.5}, "HSE06-D3(BJ)": {"highest_filled": -7.51, "lowest_empty": -4.96}}, "dipole_e_Å": 0.0, "positions_Å": "Pd15 13.48 4.01 14.07; Cl58 12.97 1.76 14.23; Cl59 11.26 4.66 14.22; Cl60 13.98 6.27 14.00; Cl69 15.70 3.36 14.00"}, {"state": "the surface with 1 PEt₃ on its Pd atom", "formula": "Pd₂₄PC₆H₁₅Cl₄₈", "other_starts_relaxed_by_dft_lie_higher_by_eV": [0.0, 0.04, 0.05], "bonded_neighbours_Å": {"Pd15": "P73 2.23, Cl69 2.34, Cl59 2.34, Cl58 2.44"}, "bonds_that_tie_it_to_the_surface_Å": {"Pd15": [2.34, 2.34, 2.44]}, "ligands'_bonds_to_metal_atoms_Å": ["PEt₃: P73–Pd15 2.23"], "rise_from_its_starting_place_Å": 1.07, "bader_charges_e": {"Pd15": 0.47, "P73": 1.95, "sum over the ligands": 0.63}, "gap_eV": {"r²SCAN+rVV10": 0.93, "HSE06-D3(BJ)": 2.19}, "dipole_e_Å": 1.1}, {"state": "the surface with 2 PEt₃ on its Pd atom", "formula": "Pd₂₄P₂C₁₂H₃₀Cl₄₈", "other_starts_relaxed_by_dft_lie_higher_by_eV": [0.09, 0.11, 0.18], "bonded_neighbours_Å": {"Pd15": "P73 2.26, P95 2.26, Cl60 2.45, Cl58 2.45"}, "bonds_that_tie_it_to_the_surface_Å": {"Pd15": [2.45, 2.45]}, "ligands'_bonds_to_metal_atoms_Å": ["PEt₃: P73–Pd15 2.26", "PEt₃: P95–Pd15 2.26"], "rise_from_its_starting_place_Å": 1.68, "bader_charges_e": {"Pd15": 0.29, "P73": 1.85, "P95": 1.86, "sum over the ligands": 1.02}, "gap_eV": {"r²SCAN+rVV10": 0.92, "HSE06-D3(BJ)": 2.16}, "band_edges_from_the_vacuum_eV": {"r²SCAN+rVV10": {"highest_filled": -4.54, "lowest_empty": -3.62}, "HSE06-D3(BJ)": {"highest_filled": -5.24, "lowest_empty": -3.08}}, "dipole_e_Å": 1.71, "positions_Å": "Pd15 13.63 4.14 15.75; Cl58 13.45 2.21 14.24; Cl60 13.65 5.62 13.80; P73 13.95 5.98 17.03; C74 14.96 7.26 16.20; C75 15.23 8.50 17.04; C76 12.38 6.83 17.47; C77 12.28 7.44 18.87; C78 14.90 5.71 18.57; C79 16.32 5.22 18.27; H80 14.43 7.53 15.29; H81 15.89 6.78 15.87; H82 15.82 9.20 16.46; H83 14.31 9.01 17.32; H84 15.80 8.28 17.95; H85 12.25 7.59 16.70; H86 11.57 6.12 17.31; H87 12.35 6.69 19.65; H88 11.32 7.94 18.97; H89 13.06 8.19 19.05; H90 14.92 6.66 19.12; H91 14.36 5.01 19.20; H92 16.32 4.38 17.58; H93 16.92 6.01 17.82; H94 16.82 4.91 19.19; P95 13.16 2.80 17.51; C96 12.37 1.23 17.01; C97 11.85 0.36 18.16; C98 11.94 3.54 18.66; C99 10.56 3.70 18.03; C100 14.52 2.24 18.61; C101 15.58 1.39 17.91; H102 11.56 1.50 16.33; H103 13.09 0.68 16.41; H104 11.11 0.88 18.77; H105 12.66 0.03 18.82; H106 11.38 -0.53 17.74; H107 11.89 2.91 19.55; H108 12.32 4.51 18.98; H109 9.91 4.31 18.66; H110 10.07 2.73 17.89; H111 10.61 4.16 17.04; H112 14.04 1.68 19.41; H113 14.98 3.11 19.07; H114 15.16 0.49 17.46; H115 16.34 1.07 18.63; H116 16.08 1.95 17.12"}, {"state": "PEt₃", "formula": "PC₆H₁₅", "other_starts_relaxed_by_dft_lie_higher_by_eV": [0.1], "bader_charges_e": {"P1": 1.51}}, {"state": "the surface without its Pd atom and 2 Cl", "formula": "Pd₂₃Cl₄₆", "other_starts_relaxed_by_dft_lie_higher_by_eV": [0.06, 0.14, 0.23, 0.41], "bonded_neighbours_Å": {"Cl57": "Pd16 2.24", "Cl66": "Pd21 2.24", "Pd16": "Cl57 2.24, Cl60 2.31, Cl59 2.38, Cl41 2.42", "Pd21": "Cl66 2.24, Cl65 2.31, Cl62 2.38, Cl40 2.42"}, "gap_eV": {"r²SCAN+rVV10": 0.56, "HSE06-D3(BJ)": 1.68}, "dipole_e_Å": -0.51, "positions_Å": "Pd16 12.09 7.14 13.87; Pd21 15.55 1.28 13.87; Cl57 14.22 6.67 14.40; Cl66 16.16 3.37 14.40"}, {"state": "PdCl₂(PEt₃)₂", "formula": "PdP₂C₁₂H₃₀Cl₂", "other_starts_relaxed_by_dft_lie_higher_by_eV": [0.06], "bonded_neighbours_Å": {"Pd1": "P26 2.31, P4 2.31, Cl2 2.31, Cl3 2.31"}, "bader_charges_e": {"Pd1": 0.33, "Cl2": -0.57, "Cl3": -0.57, "P4": 1.83, "P26": 1.84}, "homo_lumo_gap_eV": {"r²SCAN+rVV10": 2.99, "HSE06-D3(BJ)": 4.22}, "positions_Å": "Pd1 10.81 10.01 10.39; Cl2 12.05 11.71 11.34; Cl3 9.68 8.31 9.30; P4 12.08 8.35 11.37; C5 13.31 8.86 12.62; C6 12.71 9.31 13.95; C7 11.10 7.01 12.15; C8 9.85 7.49 12.88; C9 13.07 7.47 10.11; C10 14.05 8.39 9.39; H11 14.00 8.02 12.77; H12 13.87 9.68 12.18; H13 12.22 8.48 14.47; H14 13.49 9.70 14.60; H15 11.98 10.10 13.79; H16 10.82 6.33 11.34; H17 11.77 6.45 12.82; H18 10.08 8.21 13.67; H19 9.17 7.97 12.17; H20 9.32 6.64 13.34; H21 13.59 6.64 10.60; H22 12.35 7.05 9.41; H23 14.80 8.80 10.07; H24 13.53 9.23 8.94; H25 14.58 7.85 8.60; P26 9.59 11.67 9.35; C27 8.15 11.16 8.34; C28 6.96 10.67 9.16; C29 10.64 12.58 8.16; C30 11.18 11.70 7.04; C31 8.98 12.98 10.47; C32 8.49 12.47 11.82; H33 7.87 12.01 7.71; H34 8.50 10.35 7.70; H35 6.52 11.48 9.75; H36 7.26 9.87 9.84; H37 6.18 10.28 8.50; H38 10.06 13.42 7.75; H39 11.46 13.00 8.75; H40 11.86 12.26 6.40; H41 10.38 11.29 6.42; H42 11.74 10.85 7.46; H43 8.19 13.53 9.94; H44 9.82 13.66 10.62; H45 8.12 13.29 12.43; H46 9.31 11.99 12.36; H47 7.69 11.74 11.72"}, {"state": "PdCl₂", "formula": "PdCl₂", "other_starts_relaxed_by_dft_lie_higher_by_eV": [0.21], "bonded_neighbours_Å": {"Pd1": "Cl2 2.18, Cl3 2.18"}, "bader_charges_e": {"Pd1": 0.68, "Cl3": -0.34}, "moments_muB": {"molecule": 2.0, "Pd1": 1.11, "Cl2": 0.44, "Cl3": 0.44}}, {"state": "the surface without its Pd atom and 2 Cl, with its other metal atoms free to change sites", "formula": "Pd₂₃Cl₄₆", "other_starts_relaxed_by_dft_lie_higher_by_eV": [0.2], "bonded_neighbours_Å": {"Pd7": "Cl54 2.34, Cl42 2.34, Cl66 2.35, Cl57 2.35", "Cl66": "Pd21 2.31, Pd7 2.35", "Cl57": "Pd16 2.31, Pd7 2.35", "Pd21": "Cl66 2.31, Cl40 2.32, Cl62 2.32, Cl65 2.35", "Pd16": "Cl57 2.31, Cl41 2.32, Cl59 2.32, Cl60 2.35"}, "gap_eV": {"r²SCAN+rVV10": 1.15, "HSE06-D3(BJ)": 2.52}, "dipole_e_Å": -0.06}]}, "run_times": ["r²SCAN+rVV10 relaxation in our DFT code, with the learned potential PET-MAD choosing the steps, 16 runs (69 to 116 atoms): 73 to 1,274 s each on 16 vCPUs (AMD EPYC, Intel Xeon).", "r²SCAN+rVV10 single point in our DFT code, with a search for lower electronic states, 16 runs (69 to 116 atoms): 281 to 1,384 s each on 16 vCPUs (AMD EPYC, Intel Xeon, Intel Xeon 6975P-C).", "search for low forms with the learned potential PET-MAD and D3(BJ), 7 runs (69 to 116 atoms): 975 to 2,753 s each on 16 vCPUs (AMD EPYC, Intel Xeon).", "search for low forms with the learned potential PET-MAD and D3(BJ) (72 atoms): 935 s on 32 vCPUs (AMD EPYC).", "rev-vdW-DF2 single point in our DFT code, with a search for lower electronic states, 5 runs (69 to 116 atoms): 170 to 677 s each on 16 vCPUs (AMD EPYC, AMD EPYC 9755, Intel Xeon).", "RPBE single point in our DFT code, with a search for lower electronic states, 5 runs (69 to 116 atoms): 154 to 390 s each on 16 vCPUs (AMD EPYC, Intel Xeon 6975P-C).", "HSE06-D3(BJ) single point in our DFT code, with a search for lower electronic states, 2 runs (69 to 72 atoms): 30 to 31 s each on one H200.", "r²SCAN+rVV10 single point in our DFT code, with a search for lower electronic states, 5 runs (69 to 116 atoms): 426 to 1,127 s each on 32 vCPUs (AMD EPYC).", "HSE06-D3(BJ) single point in our DFT code, with a search for lower electronic states, 3 runs (69 to 116 atoms): 43 to 82 s each on one H100.", "search for a molecule's low forms with the learned potential OrbMol-v2, 3 runs (3 to 47 atoms): 14 to 502 s each on 8 vCPUs (AMD EPYC, Intel Xeon).", "r²SCAN+rVV10 relaxation of a molecule in our DFT code, with the learned potential OrbMol-v2 choosing the steps, 6 runs (3 to 47 atoms): 16 to 96 s each on 16 vCPUs (AMD EPYC).", "r²SCAN+rVV10 single point of a molecule in our DFT code, with a search for lower electronic states, 6 runs (3 to 22 atoms): 62 to 174 s each on 8 vCPUs (AMD EPYC, AMD EPYC 9755).", "rev-vdW-DF2 single point of a molecule in our DFT code, with a search for lower electronic states, 2 runs (3 to 22 atoms): 40 to 48 s each on 8 vCPUs (AMD EPYC).", "RPBE single point of a molecule in our DFT code, with a search for lower electronic states, 2 runs (3 to 22 atoms): 18 to 41 s each on 8 vCPUs (AMD EPYC).", "HSE06-D3(BJ) single point of a molecule in our DFT code, with a search for lower electronic states, 2 runs (3 to 22 atoms): 15 to 18 s each on one H200.", "ωB97M-V single point of a molecule in our DFT code, with a search for lower electronic states, 2 runs (3 to 22 atoms): 21 to 37 s each on one H200.", "r²SCAN+rVV10 single point of a molecule in our DFT code, with a search for lower electronic states, 3 runs (47 atoms): 197 to 228 s each on 16 vCPUs (Intel Xeon).", "rev-vdW-DF2 single point of a molecule in our DFT code, with a search for lower electronic states (47 atoms): 83 s on 16 vCPUs (AMD EPYC 9755).", "RPBE single point of a molecule in our DFT code, with a search for lower electronic states (47 atoms): 52 s on 16 vCPUs (Intel Xeon 6975P-C).", "HSE06-D3(BJ) single point of a molecule in our DFT code, with a search for lower electronic states (47 atoms): 15 s on one H100.", "ωB97M-V single point of a molecule in our DFT code, with a search for lower electronic states (47 atoms): 41 s on one H100.", "r²SCAN+rVV10 single point of the bulk crystal in our DFT code, with a search for lower electronic states (6 atoms): 10 s on 16 vCPUs (AMD EPYC).", "rev-vdW-DF2 single point of the bulk crystal in our DFT code, with a search for lower electronic states (6 atoms): 7 s on 16 vCPUs (AMD EPYC).", "RPBE single point of the bulk crystal in our DFT code, with a search for lower electronic states (6 atoms): 5 s on 16 vCPUs (AMD EPYC).", "HSE06-D3(BJ) single point of the bulk crystal in our DFT code, with a search for lower electronic states (6 atoms): 12 s on one H200."]}